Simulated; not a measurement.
{"formula": "FeRh14Zn", "space_group": "Amm2", "property": "relaxed structure and formation energy", "method": {"name": "r²SCAN", "program": "dft", "known_error": "On magnetic metals in our tests, it missed measured formation enthalpies by 0.08 eV per atom and volumes by 2% on average. Its competing phases and elements may have used any of our builds. Put on one zero, their energies agreed within 0.13 meV per atom in nine of ten, but about one magnetic run in fifty ended in another state."}, "notes": ["A learned potential took the relaxation's first steps, and DFT finished it. No distortion of lower symmetry was looked for, except any that an order of spins or orbitals brings, so the crystal may be unstable against one.", "The hull is built from a list of measured and predicted phases of these elements, in the same method. Most of those were relaxed by a learned potential and then loosely by DFT, which in a few left the potential's cell as it was.", "In our tests the cohesive energies of 22 transition metals missed by 0.4 eV per atom on average, and a compound carries its elements' errors in proportion.", "The states at the Fermi level are averaged over about 0.1 eV.", "A label such as Rh1 counts that element's sites, in the structure's order.", "The formation energy is relative to ferromagnetic bcc Fe, fcc Rh and hcp Zn.", "Our list of phases has no other structure of this formula, so none was compared.", "r²SCAN puts the magnetic metals Cr, Fe and Co too low in energy beside many of their compounds, so one that has been made can seem unstable, most of all where that element is among its competing phases. In our tests, the formation energies of CoSb, Co₂P, Zr₂Co, HfCo₂, FeGe, FeSi and Cr₃Si lay about 0.1 to 0.2 eV per atom above measured ones, but those of Pt's alloys with Cr or Fe (CrPt₃, FePt, FePt₃ and Fe₃Pt) lay about as far below.", "r²SCAN can give a metal moments that are too large, or that the real one lacks, and can choose the wrong order."], "structure": {"cell": {"a": 8.742, "b": 5.389, "c": 9.272}, "sites": [["Fe", "2a", 0, 0, 0], ["Rh", "2b", 0.5, 0, 0.1651], ["Rh", "2b", 0.5, 0, 0.6646], ["Rh", "4c", 0.2467, 0, 0.8328], ["Rh", "4c", 0.2484, 0, 0.3317], ["Rh", "4d", 0, 0.2489, 0.7493], ["Rh", "4e", 0.5, 0.2495, 0.9153], ["Rh", "8f", 0.2471, 0.2487, 0.0817], ["Zn", "2a", 0, 0, 0.4993]], "relaxed_in": "r²SCAN", "before_relaxation": {"source": "a calculated one from the Alexandria database", "space_group": "Amm2", "cell": {"a": 8.842, "b": 5.432, "c": 9.367}, "sites": [["Fe", "2a", 0, 0, 0], ["Rh", "2b", 0.5, 0, 0.1675], ["Rh", "2b", 0.5, 0, 0.6671], ["Rh", "4c", 0.2456, 0, 0.8353], ["Rh", "4c", 0.2483, 0, 0.3342], ["Rh", "4d", 0, 0.249, 0.7513], ["Rh", "4e", 0.5, 0.2495, 0.9178], ["Rh", "8f", 0.2462, 0.249, 0.0842], ["Zn", "2a", 0, 0, 0.5011]]}}, "values": {"formation_energy_eV_per_atom": -0.042, "energy_above_hull_meV_per_atom": 58, "cohesive_energy_eV_per_atom": 5.19, "band_gap_eV": 0.0, "states_at_fermi_level_per_eV_per_atom": 1.18, "unenhanced_sommerfeld_coefficient_mJ_per_K2_per_mol_of_atoms": 2.77, "density_g_per_cm3": 11.88, "volume_Å3_per_atom": 13.65, "magnetic_order": "antiferromagnetic", "kind_of_order_is_decided_in_this_method": true, "net_moment_μB_per_formula_unit": 0.0, "dimensions_of_bonding": 3, "is_polar": true, "nearest_neighbours_Å": {"Fe–Rh": 2.65, "Rh–Rh": 2.65, "Rh–Zn": 2.66}, "neighbours": {"Fe": "10 Rh (4 at 2.65, 2 at 2.66 and 4 at 2.68 Å) and 2 Zn at 2.69 Å [anticuboctahedron]", "Rh1, Rh2 and Rh6": "12 Rh at 2.68 to 2.71 Å [anticuboctahedron]", "Rh3": "11 Rh at 2.65 to 2.71 Å and 1 Fe at 2.66 Å [cuboctahedron]", "Rh4": "11 Rh (2 at 2.67, 4 at 2.68 and 5 at 2.69 Å) and 1 Zn at 2.67 Å [cuboctahedron]", "Rh5": "8 Rh at 2.65 to 2.71 Å, 2 Zn at 2.68 Å and 2 Fe at 2.68 Å [anticuboctahedron]", "Rh7": "1 Fe at 2.65 Å, 10 Rh at 2.66 to 2.71 Å and 1 Zn at 2.66 Å [cuboctahedron]", "Zn": "10 Rh (4 at 2.66, 2 at 2.67 and 4 at 2.68 Å) and 2 Fe at 2.69 Å [anticuboctahedron]"}, "lowest_mixture_of_other_formulas": [{"formula": "Rh", "share_of_atoms": 0.75}, {"formula": "FeRh2Zn", "space_group": "Fm-3m", "share_of_atoms": 0.25, "formation_energy_eV_per_atom": -0.398, "structure_is_from": "the Materials Project"}], "energy_above_that_mixture_meV_per_atom": 58}, "run_times": {"relaxation_and_ground_state": ["The learned potential PET-OMat, first guess at the structure, which DFT may not use (16 atoms): 13 s on 4 vCPUs (AMD EPYC).", "r²SCAN single point (16 atoms, 48 k-points, spin-polarised): 2.2 min on 4 vCPUs (Intel Xeon).", "r²SCAN single point (16 atoms, 216 k-points, spin-polarised, light settings): 70 s on 16 vCPUs (Intel Xeon).", "r²SCAN relaxation, 5 runs (spin-polarised): from 44 s (32 atoms, 90 k-points, 4 steps) to 4.2 min (32 atoms, 512 k-points, 3 steps) on 16 vCPUs, summing to 11 min.", "r²SCAN single point (16 atoms, 216 k-points, light settings): 56 s on 4 vCPUs (Intel Xeon).", "r²SCAN single point, 11 runs (spin-polarised): from 26 s (16 atoms, 256 k-points, light settings) to 3.8 min (32 atoms, 512 k-points) on 16 vCPUs (Intel Xeon), summing to 21 min.", "r²SCAN single point with band energies (32 atoms, 512 k-points, bands at 120 k-points, spin-polarised): 7.7 min on 16 vCPUs (Intel Xeon).", "Together these used 11 vCPU-hours."]}}